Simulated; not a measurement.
{"formula": "Cr3Si4", "space_group": "I4/mmm", "property": "surface energy and work function", "of": {"face": "(1 0 1)", "termination": "Si, with Cr at 0.42 Å, Si at 0.85 Å, Cr at 1.29 Å, Si at 1.72 Å and Cr at 2.15 Å beneath it as cut"}, "method": {"name": "r²SCAN on a slab", "program": "dft", "known_error": "In our r²SCAN tests, work functions were 0.2 eV too low on average and up to 0.7 (37 faces of 16 crystals), and five elements' mean surface energies within 21% of measurement; compounds' are untested."}, "notes": ["The slab has no spin, so any moment that Cr would take up at the face is left out.", "The surface stress is rough: in our test on one face of a metal, it went from 0.8 to 1.9 N/m with the mesh and the thickness.", "The slab is bare and stoichiometric. A learned potential (PET-OMat) chose its cut and starting positions, from which r²SCAN relaxed it. A reconstruction may have been missed, and no other thickness was tried.", "The remaining notes are on the crystal's structure and ground state.", "r²SCAN puts the magnetic metals Cr, Fe and Co too low in energy beside many of their compounds, so one that has been made can seem unstable, most of all where that element is among its competing phases."], "structure": {"cell": {"a": 3.023, "c": 17.748}, "sites": [["Cr", "2a", 0, 0, 0], ["Cr", "4e", 0, 0, 0.2906], ["Si", "4e", 0, 0, 0.1448], ["Si", "4e", 0, 0, 0.4312]], "relaxed_in": "r²SCAN", "starting_structure": "a calculated one from the Alexandria database", "slab": {"atoms": 28, "thickness_A": 11.9, "surface_cell": {"a": 3.02, "b": 9.13, "gamma": 99.5}}}, "values": {"surface_energy_J_per_m2": 2.65, "work_function_eV": 4.71, "tensile_surface_stress_averaged_over_directions_N_per_m": 2.4, "outer_atoms_move_out_from_slab_middle_A": {"Si": -0.06}}, "ground_state": {"method": "r²SCAN", "program": "dft", "energy_above_hull_meV_per_atom": 64, "magnetic_order": "none"}, "notes_on_the_results": {"notes": ["The cut breaks 29.4 Cr–Si (2.43 to 2.46 Å), 18.4 Cr–Cr (2.58 to 3.02 Å) and 18.4 Si–Si (2.44 to 2.53 Å) bonds per nm², for the two new faces together."]}, "run_times": {"this_property": ["The learned potential PET-OMat, first guess at the structure, which DFT may not use (7 atoms): 14 s on 4 vCPUs (Intel Xeon).", "The learned potential PET-OMat, screening and relaxations of candidate slabs, 3 runs (at most 112 atoms): from 34 s (1 face) to 2.6 min (14 faces) on 16 vCPUs (AMD EPYC), summing to 3.8 min.", "r²SCAN relaxation in a fixed cell, 2 runs (cell with vacuum, 5 steps): 16 s (14 atoms, 144 k-points) and 3.0 min (35 atoms, 36 k-points) on 4 vCPUs (Intel Xeon).", "r²SCAN single point (35 atoms, 78 k-points, cell with vacuum): 40 s on 16 vCPUs (AMD EPYC).", "r²SCAN single point, 3 runs: from 27 s (7 atoms, 2,592 k-points) to 67 s (7 atoms, 2,418 k-points) on 4 vCPUs, summing to 2.1 min.", "r²SCAN relaxation in a fixed cell (28 atoms, 48 k-points, cell with vacuum, 6 steps): 37 s on 16 vCPUs (AMD EPYC).", "r²SCAN single point (28 atoms, 108 k-points, cell with vacuum): 40 s on 16 vCPUs (AMD EPYC).", "r²SCAN single point (7 atoms, 2,376 k-points): 57 s on 4 vCPUs (AMD EPYC).", "Together these used 2.0 vCPU-hours.", "These runs were for 3 cuts of its faces together."]}}